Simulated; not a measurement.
{"formula": "C4H6N14Ni", "space_group": "P-1", "property": "electric field gradients and quadrupole couplings", "method": {"name": "r²SCAN+rVV10", "program": "our DFT code", "known_error": "In our tests on 74 crystals, none a known magnet or with a U, 83 quadrupole couplings lay typically 10% from the measured ones, but small ones can be far off, and in four salts with nearly degenerate d orbitals Fe's Mössbauer splittings were mostly 1.6 to 3 times too large."}, "notes": ["The gradients are for atoms at rest. Vzz is the tensor's principal value of largest size. A coupling is the size of eQVzz/h, for the isotope's tabulated quadrupole moment Q (Stone, IAEA, INDC(NDS)-0833, 2021). A site's number counts its element's sites in the structure's order.", "The gradients are those of the magnetic state, whose order, uneven filling of the orbitals or slight distortion can give a site a gradient or an asymmetry that the structure's symmetry forbids. Where it makes a site's atoms differ, the largest is given. An NQR line leaves out the hyperfine field of that order, which would split it.", "Our tests had no ²H, and no ¹⁴N in a molecule. Where water or a CH₃, NH₃ or NH₄ group turns, a measured coupling is an average, and can be far smaller.", "The remaining notes are on the crystal's structure and ground state.", "r²SCAN makes azides too stable beside N₂. So an azide can seem stable though the real one would release energy by giving off N₂.", "Without a U, the gap in r²SCAN+rVV10 of a compound with moments on an open d shell can be several times too narrow.", "r²SCAN+rVV10 can choose the wrong magnetic order, or give one to a crystal that really has none."], "caution": "Some of these results are doubtful; see the notes after them.", "structure": {"cell": {"a": 6.519, "b": 8.875, "c": 9.25, "alpha": 75.61, "beta": 87.78, "gamma": 70.41}, "sites": [["Ni", "1a", 0, 0, 0], ["Ni", "1f", 0.5, 0, 0.5], ["C", "2i", 0.0176, 0.2259, 0.4282], ["C", "2i", 0.2228, 0.2474, 0.8751], ["C", "2i", 0.3238, 0.5264, 0.6579], ["C", "2i", 0.3872, 0.4763, 0.8237], ["N", "2i", 0.0521, 0.4681, 0.3547], ["N", "2i", 0.0916, 0.6136, 0.6248], ["N", "2i", 0.1272, 0.2644, 0.0964], ["N", "2i", 0.1115, 0.8906, 0.2217], ["N", "2i", 0.1273, 0.1835, 0.9905], ["N", "2i", 0.2181, 0.3747, 0.0486], ["N", "2i", 0.2257, 0.207, 0.44], ["N", "2i", 0.2415, 0.3595, 0.3933], ["N", "2i", 0.2636, 0.8904, 0.2854], ["N", "2i", 0.2782, 0.3663, 0.9094], ["N", "2i", 0.2959, 0.8659, 0.922], ["N", "2i", 0.3181, 0.881, 0.7931], ["N", "2i", 0.3363, 0.8895, 0.665], ["N", "2i", 0.419, 0.8803, 0.3527], ["H", "2i", 0.059, 0.8672, 0.55], ["H", "2i", 0.2525, 0.2107, 0.7716], ["H", "2i", 0.3428, 0.5828, 0.8715], ["H", "2i", 0.3681, 0.419, 0.611], ["H", "2i", 0.4106, 0.6088, 0.6026], ["H", "2i", 0.4364, 0.5861, 0.161]], "relaxed_in": "r²SCAN+rVV10", "starting_structure": "a measured one from the Crystallography Open Database"}, "values": {"sites": {"Ni1": {"Vzz_1e21_V_per_m2": -2.85, "asymmetry": 0.28, "isotope": "61Ni", "quadrupole_coupling_size_MHz": 11.2, "highest_NQR_line_MHz": 5.65}, "Ni2": {"Vzz_1e21_V_per_m2": -2.21, "asymmetry": 0.97, "isotope": "61Ni", "quadrupole_coupling_size_MHz": 8.67, "highest_NQR_line_MHz": 4.96}, "C1": {"Vzz_1e21_V_per_m2": -2.58, "asymmetry": 0.42}, "C2": {"Vzz_1e21_V_per_m2": -2.62, "asymmetry": 0.42}, "C3": {"Vzz_1e21_V_per_m2": 4.08, "asymmetry": 0.47}, "C4": {"Vzz_1e21_V_per_m2": 3.92, "asymmetry": 0.37}, "N1": {"Vzz_1e21_V_per_m2": -9.0, "asymmetry": 0.67, "Vzz_axis": "at 45° to its shortest bond (to N)", "isotope": "14N", "quadrupole_coupling_size_MHz": 4.45, "highest_NQR_line_MHz": 4.08}, "N2": {"Vzz_1e21_V_per_m2": -5.34, "asymmetry": 0.65, "Vzz_axis": "at 89° to its shortest bond (to C)", "isotope": "14N", "quadrupole_coupling_size_MHz": 2.64, "highest_NQR_line_MHz": 2.41}, "N3": {"Vzz_1e21_V_per_m2": -9.39, "asymmetry": 0.46, "Vzz_axis": "at 52° to its shortest bond (to N)", "isotope": "14N", "quadrupole_coupling_size_MHz": 4.64, "highest_NQR_line_MHz": 4.02}, "N4": {"Vzz_1e21_V_per_m2": 4.17, "asymmetry": 0.39, "Vzz_axis": "towards a neighbouring N", "isotope": "14N", "quadrupole_coupling_size_MHz": 2.06, "highest_NQR_line_MHz": 1.75}, "N5": {"Vzz_1e21_V_per_m2": -6.62, "asymmetry": 0.76, "Vzz_axis": "at 41° to its shortest bond (to C)", "isotope": "14N", "quadrupole_coupling_size_MHz": 3.27, "highest_NQR_line_MHz": 3.08}, "N6": {"Vzz_1e21_V_per_m2": -8.99, "asymmetry": 0.69, "Vzz_axis": "at 45° to its shortest bond (to N)", "isotope": "14N", "quadrupole_coupling_size_MHz": 4.44, "highest_NQR_line_MHz": 4.1}, "N7": {"Vzz_1e21_V_per_m2": -6.65, "asymmetry": 0.77, "Vzz_axis": "at 40° to its shortest bond (to C)", "isotope": "14N", "quadrupole_coupling_size_MHz": 3.29, "highest_NQR_line_MHz": 3.1}, "N8": {"Vzz_1e21_V_per_m2": -9.43, "asymmetry": 0.45, "Vzz_axis": "at 52° to its shortest bond (to N)", "isotope": "14N", "quadrupole_coupling_size_MHz": 4.66, "highest_NQR_line_MHz": 4.02}, "N9": {"Vzz_1e21_V_per_m2": -0.97, "asymmetry": 0.31, "Vzz_axis": "at 20° to its shortest bond (to N)", "isotope": "14N", "quadrupole_coupling_size_MHz": 0.477, "highest_NQR_line_MHz": 0.395}, "N10": {"Vzz_1e21_V_per_m2": -5.37, "asymmetry": 0.61, "Vzz_axis": "at 90° to its shortest bond (to C)", "isotope": "14N", "quadrupole_coupling_size_MHz": 2.65, "highest_NQR_line_MHz": 2.39}, "N11": {"Vzz_1e21_V_per_m2": 4.13, "asymmetry": 0.43, "Vzz_axis": "towards a neighbouring N", "isotope": "14N", "quadrupole_coupling_size_MHz": 2.04, "highest_NQR_line_MHz": 1.75}, "N12": {"Vzz_1e21_V_per_m2": -1.01, "asymmetry": 0.3, "Vzz_axis": "at 20° to its shortest bond (to N)", "isotope": "14N", "quadrupole_coupling_size_MHz": 0.498, "highest_NQR_line_MHz": 0.411}, "N13": {"Vzz_1e21_V_per_m2": 4.48, "asymmetry": 0.46, "Vzz_axis": "towards a neighbouring N", "isotope": "14N", "quadrupole_coupling_size_MHz": 2.21, "highest_NQR_line_MHz": 1.91}, "N14": {"Vzz_1e21_V_per_m2": 4.58, "asymmetry": 0.39, "Vzz_axis": "towards a neighbouring N", "isotope": "14N", "quadrupole_coupling_size_MHz": 2.26, "highest_NQR_line_MHz": 1.92}, "H1": {"Vzz_1e21_V_per_m2": 2.85, "asymmetry": 0.08, "isotope": "2H", "quadrupole_coupling_size_MHz": 0.197, "highest_NQR_line_MHz": 0.151}, "H2": {"Vzz_1e21_V_per_m2": 2.83, "asymmetry": 0.09, "isotope": "2H", "quadrupole_coupling_size_MHz": 0.195, "highest_NQR_line_MHz": 0.151}, "H3": {"Vzz_1e21_V_per_m2": 2.65, "asymmetry": 0.08, "isotope": "2H", "quadrupole_coupling_size_MHz": 0.183, "highest_NQR_line_MHz": 0.141}, "H4": {"Vzz_1e21_V_per_m2": 2.57, "asymmetry": 0.07, "isotope": "2H", "quadrupole_coupling_size_MHz": 0.177, "highest_NQR_line_MHz": 0.136}, "H5": {"Vzz_1e21_V_per_m2": 2.58, "asymmetry": 0.07, "isotope": "2H", "quadrupole_coupling_size_MHz": 0.178, "highest_NQR_line_MHz": 0.137}, "H6": {"Vzz_1e21_V_per_m2": 2.61, "asymmetry": 0.05, "isotope": "2H", "quadrupole_coupling_size_MHz": 0.18, "highest_NQR_line_MHz": 0.137}}}, "ground_state": {"method": "r²SCAN+rVV10", "program": "our DFT code", "energy_above_hull_meV_per_atom": 362, "magnetic_order": "ferromagnetic", "kind_of_order_is_decided_in_this_method": false}, "notes_on_the_results": {"notes": ["By Löwdin's projections, N1's p orbital along the axis of Vzz holds 1.47 electrons, and the two across it 1.05 each on average; N3's p orbital along the axis of Vzz holds 1.49 electrons, and the two across it 1.05 each on average; N8's p orbital along the axis of Vzz holds 1.48 electrons, and the two across it 1.05 each on average. These counts move charge from anions to cations, so they compare only between sites with like neighbours, and to about 0.03 electron. In our tests such counts followed large changes of a gradient, but not always those of about 10%.", "The gradient at Ni1 and Ni2 is less sure than the known error says. In our repeats of gradients over 0.3 × 10²¹ V/m² that passed our other checks, our DFT code's and VASP's sizes differed by over a quarter at 17 of 48 sites of Ni and 12 of 44 of Ir, against 4% of all others.", "Where the asymmetry is near 1, Vzz's sign and axis say little.", "The remaining notes are on the crystal's structure and ground state.", "The magnetic order is undecided, since the lowest states are too close to rank with confidence."]}, "run_times": {"this_property": ["Our DFT code, r²SCAN+rVV10 single point with electric field gradients (50 atoms, 80 k-points, spin-polarised): 82 s on 16 vCPUs (AMD EPYC).", "Our DFT code, r²SCAN+rVV10 single point (50 atoms, 80 k-points, spin-polarised): 1.8 min on 16 vCPUs (AMD EPYC).", "Together these used 50 vCPU-minutes."]}}